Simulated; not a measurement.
{"material": "amorphous W₅₁B₃₆Zr₁₃", "nominal_atomic_percent": {"B": 36.0, "W": 51.0, "Zr": 13.0}, "how_its_cells_were_made": "The learned potential PET-MAD-S 1.6 cooled 6 melts of about 100 atoms (starting temperature 4500 K) at 120 K/ps, with its pressure corrected to DFT's, to 45% of their starting temperature, and then to 300 K in a few ps. VASP, in r²SCAN at one k-point, without spin, then relaxed each glass's atoms and volume at 0 K. So fast a quench leaves more disorder than a real glass has, and the composition may really crystallise or unmix.", "cell": "Number 4 of 6. One cell's values scatter about the glass's.", "atoms_in_the_cell": {"B": 36, "W": 51, "Zr": 13}, "structure": {"method": "A learned potential's quench, relaxed in r²SCAN by VASP.", "cubic_cell_side_angstrom": 11.06, "positions_angstrom": {"B": [[10.22, 9.22, 1.28], [4.91, 3.63, 7.8], [10.76, 7.14, 4.58], [8.39, 8.83, 6.0], [8.77, 3.95, 6.11], [4.64, 0.67, 10.59], [6.41, 6.64, 7.41], [3.73, 2.35, 1.54], [9.15, 4.27, 9.02], [4.06, 3.54, 9.36], [0.77, 1.15, 0.22], [4.07, 7.37, 5.83], [10.98, 0.02, 5.04], [2.47, 3.54, 0.96], [6.68, 3.43, 10.73], [9.31, 5.04, 7.42], [4.68, 7.52, 4.2], [4.75, 7.08, 7.35], [1.43, 7.0, 9.53], [9.27, 0.89, 8.64], [2.23, 6.51, 2.44], [5.5, 4.47, 2.9], [7.54, 0.46, 8.82], [3.82, 10.28, 10.69], [0.59, 5.67, 10.88], [3.11, 9.27, 0.74], [9.85, 8.6, 8.71], [3.65, 0.51, 6.35], [8.03, 5.74, 1.66], [7.67, 1.78, 3.0], [10.0, 1.14, 5.85], [0.05, 7.38, 8.62], [7.12, 8.35, 10.51], [7.11, 9.63, 0.77], [4.22, 6.27, 11.03], [2.33, 4.3, 5.24]], "W": [[3.28, 2.29, 4.98], [4.84, 10.86, 4.44], [1.35, 0.53, 6.71], [10.17, 7.44, 6.7], [3.23, 9.3, 6.3], [8.39, 7.82, 1.29], [5.7, 2.05, 9.19], [5.13, 8.38, 0.63], [9.31, 2.61, 4.37], [3.05, 8.77, 2.88], [0.78, 2.43, 4.58], [8.56, 10.52, 2.33], [11.06, 10.6, 2.84], [2.91, 1.96, 10.47], [2.29, 11.02, 4.23], [6.13, 8.32, 5.72], [0.74, 9.06, 5.27], [2.23, 7.31, 0.53], [7.04, 3.65, 4.65], [10.68, 7.67, 10.78], [0.99, 9.3, 8.29], [3.91, 0.08, 1.75], [5.24, 2.2, 3.21], [3.32, 0.04, 8.61], [7.93, 6.27, 5.92], [0.42, 0.82, 9.2], [10.36, 2.68, 7.56], [5.48, 2.18, 6.23], [1.15, 10.05, 0.37], [7.17, 4.25, 7.73], [5.96, 10.18, 9.81], [6.79, 6.39, 3.4], [9.48, 5.02, 0.19], [4.4, 6.38, 2.29], [7.55, 9.0, 7.99], [8.47, 2.48, 9.92], [1.71, 1.7, 2.08], [2.56, 4.98, 10.12], [8.89, 8.43, 4.0], [6.11, 8.98, 2.97], [6.5, 6.06, 0.19], [9.83, 10.34, 7.14], [3.18, 4.13, 3.05], [7.39, 3.72, 1.76], [5.07, 5.51, 8.89], [7.94, 1.8, 6.99], [0.06, 5.27, 8.75], [4.77, 4.0, 0.54], [5.65, 10.77, 7.2], [0.56, 3.25, 10.57], [0.31, 7.8, 2.59]], "Zr": [[9.08, 10.2, 10.41], [0.02, 4.83, 5.79], [0.67, 4.72, 2.03], [8.34, 6.62, 9.14], [2.3, 6.51, 7.36], [4.82, 5.14, 5.67], [2.32, 3.2, 7.63], [3.64, 8.28, 9.3], [7.62, 11.05, 4.89], [9.77, 2.04, 1.51], [6.68, 1.05, 0.81], [2.15, 6.64, 4.6], [9.41, 5.44, 3.45]]}}, "density": {"method": "The volume that VASP's r²SCAN gave after the learned potential's quench.", "known_error": "Against 31 measured amorphous metals it was 3% high on average, and its root-mean-square error in a change was 9%.", "g_per_cm3": 13.4}, "resistivity": {"method": "Calculated by the Kubo–Greenwood formula, in r²SCAN without spin, by our plane-wave PAW DFT code, at 500 eV on a shifted 3×3×3 mesh. The formula's delta function is broadened to a half-width of 0.1 eV at 1/e of its height. The conductivity is averaged over the axes. The structure is VASP's relaxed one, with no thermal motion, so the temperature enters only by the Fermi function. Spin–orbit coupling, localisation beyond the cell, and a real sample's impurities, voids and surfaces are left out.", "known_error": "It narrowly missed our bar on 93 measured amorphous metals with under 40% of Mn, Fe and Co. It was about 10% low on average, and the root-mean-square error of the logarithm was 26% (32% among films), against 53% for one constant. By a split made afterwards, the 71 that are based on transition metals give 21% against 28%, with 83% of clearly different pairs in the right order, where our bar is 85%. All ten that measure over 300 µΩ cm came out at 0.4 to 0.7 of that. Only one of the 93 held nitrogen, and none was a boride or phosphide of an early transition metal.", "at_300_k_microohm_cm": 179.0, "at_other_broadenings_microohm_cm": {"0.05 eV": 199.0, "0.2 eV": 175.0, "0.4 eV": 173.0}, "notes_on_the_results": {"cautions": ["Among the checked alloys that were calculated at 100 to 200 µΩ cm, one constant did as well as this method (22%), so a small difference from another such alloy may not be real."]}}, "density_of_states": {"method": "Our sums over the same levels, in r²SCAN without spin, by our plane-wave PAW DFT code, each broadened by exp(−x²/s²) with s = 0.15 eV, and counting both spins.", "known_error": "It wasn't checked against measurements. A measured Sommerfeld coefficient is larger than the bare one, by the electrons' coupling to vibrations and spins.", "at_the_fermi_level_per_ev_and_atom": 0.47}, "run_times": ["r²SCAN ground state and Kubo–Greenwood sums in our DFT code (100 atoms): 140 s on 16 vCPUs (AMD EPYC)."]}